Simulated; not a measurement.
{"formula": "Sc4GeS3", "space_group": "I4/mmm", "property": "band gap", "method": {"name": "HSE06, without phonons or spin–orbit coupling", "program": "dft", "known_error": "In our tests HSE06 closed several narrow gaps, of up to 0.3 eV, and an optical one of 0.75 eV. A zero can also be false where the real crystal has a lower symmetry."}, "notes": ["The calculation keeps the crystal's symmetry, so it could miss a gap that needs orbitals or charges to order, or atoms to pair."], "structure": {"cell": {"a": 5.29, "c": 10.603}, "sites": [["Sc", "4c", 0, 0.5, 0], ["Sc", "4e", 0, 0, 0.2485], ["Ge", "2a", 0, 0, 0], ["S", "2b", 0, 0, 0.5], ["S", "4d", 0, 0.5, 0.25]], "relaxed_in": "r²SCAN", "starting_structure": "a calculated one from the Alexandria database"}, "values": {"band_gap_eV": 0.0}, "ground_state": {"method": "r²SCAN", "program": "dft", "energy_above_hull_meV_per_atom": 0, "band_gap_eV": 0.0, "magnetic_order": "none"}, "run_times": {"this_property": ["HSE06 single point with band energies (8 atoms, 5×5×5 k-mesh, bands at 5 k-points): 2.4 min on 16 vCPUs (Intel Xeon)."]}}